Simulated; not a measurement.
{"formula": "AgInF4", "space_group": "P2_1/c", "property": "effective masses", "method": {"name": "r²SCAN without spin–orbit coupling or phonons, as the bare bands' conductivity masses, averaged over each edge's carriers at 300 K", "program": "The DFT code and BoltzTraP2 26.3.1"}, "notes": ["A carrier's mass is the harmonic mean over directions.", "The distance to the next band is the least at one k-point, among the states within 0.1 eV of the edge.", "Spin–orbit coupling on its heavy atoms can change the masses markedly.", "Values are capped at 50 mₑ. A heavier mass is only rough, and the interpolation's noise can make it far too light.", "The remaining notes are on the crystal's structure and ground state.", "r²SCAN puts Cu's and Ag's filled d levels too high, so such a compound's gap is typically 1 to 2 eV too narrow, and can close."], "caution": "Some of these results are doubtful; see the notes after them.", "values": {"electron_mass_mₑ": 0.48, "electron_masses_by_direction_mₑ": {"at 7° from [10−1]": 0.5, "across that direction": 0.46}, "electron_density_of_states_mass_mₑ": 0.47, "effective_density_of_conduction_states_at_300_K_per_cm3": 8.1e+18, "conduction_bottom_at": "Γ", "distance_to_the_next_conduction_band_eV": 4.28, "hole_mass_mₑ": 5.0, "hole_masses_by_direction_mₑ": {"along c": 3.2, "along b": 3.8, "normal to the bc plane": "over 50"}, "hole_density_of_states_mass_mₑ": 6.0, "effective_density_of_valence_states_at_300_K_per_cm3": 3.7e+20, "valence_top_at": "Γ", "distance_to_the_next_valence_band_eV": 0.32}, "structure": {"cell": {"a": 5.882, "b": 5.336, "c": 5.649, "beta": 97.83}, "sites": [["Ag", "2a", 0, 0, 0], ["In", "2d", 0.5, 0, 0.5], ["F", "4e", 0.1866, 0.1479, 0.3856], ["F", "4e", 0.384, 0.6804, 0.2945]], "relaxed_in": "r²SCAN", "starting_structure": "a calculated one from the Open Quantum Materials Database"}, "ground_state": {"method": "r²SCAN", "program": "dft", "energy_above_hull_meV_per_atom": 18, "magnetic_order": "none"}, "notes_on_the_results": {"notes": ["Holes, whose edge lies at Γ: 3.16 mₑ along c, 3.84 along b and 53 normal to the bc plane, with a harmonic mean of 5.04. Their density-of-states mass, with all bands and valleys, is 6.01 mₑ. At the edge's own wavevector, the next band lies 0.43 eV lower. Among the states within 0.1 eV of the edge, that vertical distance falls to about 0.32 eV.", "The gap of these bands, 1.21 eV, is well under HSE06's with spin–orbit coupling, 2.61, so their edges may be other states than the real ones, or have other shapes."], "on_the_method": {"known_error": "We have no test on bands as narrow as its holes', whose masses depend strongly on the functional, and whose real carriers often hop as small polarons."}}, "run_times": {"this_property": ["r²SCAN single point with band energies, 2 runs (12 atoms, 48 k-points): 8 s (bands at 5 k-points) and 13 s (bands at 87 k-points) on 4 vCPUs (AMD EPYC).", "r²SCAN single point with band energies, 4 runs (12 atoms, 48 k-points): from 9 s (bands at 285 k-points) to 11 s (bands at 141 k-points) on 16 vCPUs (AMD EPYC), summing to 40 s.", "BoltzTraP2, band interpolation and Boltzmann transport (12 atoms, 3 bands, 494 irreducible k-points): 25 s on 4 vCPUs (AMD EPYC).", "Together these used 14 vCPU-minutes."]}}